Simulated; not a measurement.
{"formula": "Sr2CoPdIn4", "space_group": "Amm2", "property": "relaxed structure and formation energy", "method": {"name": "r²SCAN", "program": "dft", "known_error": "On magnetic metals in our tests, it missed measured formation enthalpies by 0.08 eV per atom and volumes by 2% on average. Its competing phases and elements may have used any of our builds. Put on one zero, their energies agreed within 0.13 meV per atom in nine of ten, but about one magnetic run in fifty ended in another state."}, "notes": ["A learned potential took the relaxation's first steps, and DFT finished it. No distortion of lower symmetry was looked for, except any that an order of spins or orbitals brings, so the crystal may be unstable against one.", "The hull is built from a list of measured and predicted phases of these elements, in the same method. Most of those were relaxed by a learned potential and then loosely by DFT, which in a few left the potential's cell as it was.", "In our tests the cohesive energies of 22 transition metals missed by 0.4 eV per atom on average, and a compound carries its elements' errors in proportion.", "The states at the Fermi level are averaged over about 0.1 eV.", "A label such as Sr1 counts that element's sites, in the structure's order.", "Our list of phases has no other structure of this formula, so none was compared.", "r²SCAN puts the magnetic metals Cr, Fe and Co too low in energy beside many of their compounds, so one that has been made can seem unstable, most of all where that element is among its competing phases. In our tests, the formation energies of CoSb, Co₂P, Zr₂Co, HfCo₂, FeGe, FeSi and Cr₃Si lay about 0.1 to 0.2 eV per atom above measured ones, but those of Pt's alloys with Cr or Fe (CrPt₃, FePt, FePt₃ and Fe₃Pt) lay about as far below.", "r²SCAN can give a metal moments that are too large, or that the real one lacks, and can choose the wrong order."], "caution": "Some of these results are doubtful; see the notes after them.", "values": {"formation_energy_eV_per_atom": -0.453, "energy_above_hull_meV_per_atom": 128, "cohesive_energy_eV_per_atom": 3.2, "band_gap_eV": 0.0, "states_at_fermi_level_per_eV_per_atom": 0.44, "unenhanced_sommerfeld_coefficient_mJ_per_K2_per_mol_of_atoms": 1.03, "density_g_per_cm3": 6.71, "volume_Å3_per_atom": 24.74, "magnetic_order": "antiferromagnetic", "kind_of_order_is_decided_in_this_method": false, "net_moment_μB_per_formula_unit": 0.0, "dimensions_of_bonding": 3, "is_polar": true, "nearest_neighbours_Å": {"Co–In": 2.73, "Pd–In": 2.8, "Sr–Pd": 3.13, "Sr–Co": 3.17}, "neighbours": {"Sr1": "3 Co (1 at 3.17 and 2 at 3.33 Å) and 10 In (4 at 3.45, 2 at 3.57 and 4 at 3.61 Å)", "Sr2": "3 Pd (1 at 3.13 and 2 at 3.36 Å) and 10 In (4 at 3.49, 2 at 3.58 and 4 at 3.64 Å)", "Co": "6 In (2 at 2.73 and 4 at 2.79 Å) and 3 Sr (1 at 3.17 and 2 at 3.33 Å)", "Pd": "6 In at 2.80 Å and 3 Sr (1 at 3.13 and 2 at 3.36 Å)", "In1": "2 Co at 2.79 Å, 1 Pd at 2.80 Å, 3 In (1 at 3.03 and 2 at 3.16 Å) and 5 Sr (2 at 3.49, 1 at 3.57 and 2 at 3.61 Å)", "In2": "1 Co at 2.73 Å, 2 Pd at 2.80 Å, 3 In (1 at 3.14 and 2 at 3.16 Å) and 5 Sr (2 at 3.45, 1 at 3.58 and 2 at 3.64 Å)"}, "lowest_mixture_of_other_formulas": [{"formula": "SrPdIn2", "space_group": "Cmcm", "share_of_atoms": 0.5, "formation_energy_eV_per_atom": -0.697, "structure_is_from": "the Materials Project"}, {"formula": "SrIn2", "space_group": "P6_3/mmc", "share_of_atoms": 0.375, "formation_energy_eV_per_atom": -0.621, "structure_is_from": "the Materials Project"}, {"formula": "Co", "share_of_atoms": 0.125}], "energy_above_that_mixture_meV_per_atom": 128}, "structure": {"cell": {"a": 7.901, "b": 4.432, "c": 11.304}, "sites": [["Sr", "2a", 0, 0, 0], ["Sr", "2b", 0.5, 0, 0.1124], ["Co", "2a", 0, 0, 0.28], ["Pd", "2b", 0.5, 0, 0.8358], ["In", "4c", 0.1919, 0, 0.7141], ["In", "4c", 0.3015, 0, 0.3975]], "relaxed_in": "r²SCAN", "before_relaxation": {"source": "a calculated one from the Open Quantum Materials Database", "space_group": "Amm2", "cell": {"a": 7.943, "b": 4.452, "c": 11.126}, "sites": [["Sr", "2a", 0, 0, 0], ["Sr", "2b", 0.5, 0, 0.1139], ["Co", "2a", 0, 0, 0.2744], ["Pd", "2b", 0.5, 0, 0.8356], ["In", "4c", 0.1878, 0, 0.7123], ["In", "4c", 0.2946, 0, 0.3971]]}}, "notes_on_the_results": {"notes": ["The formation energy is relative to fcc Sr (ferromagnetic in r²SCAN, unlike the real metal; the moments lower that metal by about 8 meV per Sr atom), ferromagnetic fcc Co (lower in r²SCAN than its usual form), fcc Pd (ferromagnetic in r²SCAN, unlike the real metal; the moments lower that metal by about 10 meV per Pd atom) and tetragonal In.", "The magnetic order is undecided, since the lowest states are too close to rank with confidence."]}, "run_times": {"relaxation_and_ground_state": ["The learned potential PET-OMat, first guess at the structure, which DFT may not use (8 atoms): 11 s on 4 vCPUs (AMD EPYC).", "r²SCAN single point, 6 runs (8 atoms): from 23 s (240 k-points, light settings) to 54 s (300 k-points, spin-polarised, light settings) on 4 vCPUs (Intel Xeon), summing to 4.3 min.", "r²SCAN single point, 10 runs (spin-polarised): from 16 s (8 atoms, 576 k-points) to 2.5 min (32 atoms, 144 k-points) on 16 vCPUs, summing to 10 min.", "r²SCAN relaxation, 3 runs (8 atoms, spin-polarised): from 18 s (240 k-points, 5 steps) to 41 s (540 k-points, 3 steps) on 16 vCPUs, summing to 99 s.", "r²SCAN single point with band energies (32 atoms, 144 k-points, bands at 75 k-points, spin-polarised): 6.6 min on 16 vCPUs (Intel Xeon).", "Together these used 5.3 vCPU-hours."]}}